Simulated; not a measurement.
{"step": "cyclo[CH2CH2CH2CHCH2CH2CHCH]* → cod* + H*", "abbreviations": {"cod": "1,5-cyclooctadiene, C8H12"}, "face": "θ-CuAl₂(101)", "about": "Part of a network of reactions for the thermal atomic layer deposition of CuAl2 on itself. The slab was cut from the crystal at rev-vdW-DF2's lattice (a = 6.044, c = 4.870 Å), and is 6.3 Å thick, with its lowest 42% of atoms held and Al and Cu outermost. In rev-vdW-DF2 its surface energy is 20% above that of the lowest face that was tried, (001), at chemical potentials midway between those of the film's equilibria with its two neighbouring solids. In rev-vdW-DF2's tests of this slab with Cl, CO and an adatom, a finer k-mesh than the energies' moved an energy of adsorption by up to 0.03 eV (2.5%), a wider cell (where the site was the same) by 0.01 eV (1.1%), and more held layers by 0.11 eV (10.4%), where the percentages are of those energies' mean size. By rev-vdW-DF2's static energies this ending would take up more Al even at the film's Al-poor limit, so a lone fragment here binds to a face that would probably be partly covered. The film is taken to be this form of the crystal, though it may grow in another, or be amorphous.", "method": "Plane-wave PAW DFT in our DFT code. rev-vdW-DF2 made the structures and vibrations, from starts that learned potentials proposed, and r²SCAN+rVV10, optB88-vdW and RPBE are single points on those structures. optB88-vdW is close kin to rev-vdW-DF2, so their agreement shows little, and RPBE has no dispersion, so it binds large fragments too weakly. A star marks what is adsorbed. Each fragment is alone in its cell on a clean face, where a film that grows is crowded and rough. Energies are electronic, with no zero-point energy unless they say so. The slab is Al48Cu24, with its lowest 30 atoms held, in a cell of 1.41 nm² by 25 Å, with a dipole correction. Its k-mesh is 2×2 shifted for structures and 3×3 shifted for energies, which are extrapolated from a Gaussian smearing of 0.2 eV. Each energy had a search for lower electronic states. rev-vdW-DF2's also tested for a magnet, and the other methods have spin only where it found one. Wavenumbers are with the slab held still, so by the reduced mass the stretch of a bond to one of its atoms is too low, by up to about half where that atom is much the lighter. Reactants and products are each at their lowest found, and apart, from runs that aren't among those timed here. Atoms count as bonded within 1.22 times the sum of their covalent radii plus 0.1 Å, and hollows of different stacking aren't told apart.", "search": "The learned potential PET-MAD began 18 scans and 40 guesses with the bonds half made, and refined the lowest, which it also tried at 24 other places. Another learned potential climbed from 32 copies of the lowest tops. DFT tried 4 of the lowest paths, and a lower one may exist. Moves between sites and conformers are taken to be faster than the step. One calculator jumped between all these structures, which is the likely cause of any warning on its trajectory's energy.", "known_errors": ["Against 15 barriers of small molecules on Ru, Rh, Ir and NiAl, derived from measurements (three are those of functionals that match molecular beams, one of them RPBE), the mean absolute error was 0.41 eV (46% of the mean size) in rev-vdW-DF2, 0.50 (55%) in r²SCAN+rVV10, 0.35 (39%) in optB88-vdW and 0.16 (18%) in RPBE. On average rev-vdW-DF2 put the 7 from the gas 0.56 eV (77%) too low, the 5 splittings on the surface 0.29 eV (31%) too low and the 3 recombinations 0.28 eV (22%) too high. In rev-vdW-DF2, 29 differences between them of over 0.2 eV (0.87 on average) were 58% off, and 86% had the right sign. So rev-vdW-DF2 missed our pass mark (0.2 eV and 25%, with differences under 50% off and 85% right in sign). RPBE met it. Trends between faces are barely tested. No measured case had a halogen, a precursor or a large ligand, or was on Mo or a silicide.", "A random 162 steps were searched again on PET-MAD alone, about three times as hard and from another seed. In rev-vdW-DF2 its top was over 0.1 eV lower (about 14% of a typical barrier) in 24, and that much higher in 11. Only 10 of the lower ones were converged saddles that lead to the products, and those were at most 0.5 eV lower.", "As a test of the program alone, VASP made r²SCAN+rVV10 single points on the same structures for 1099 steps of smaller fragments without spin. Its barriers differed from our DFT code's by a mean 0.004 eV (0.6% of their mean size), and by at most 0.03."], "outcome": "The top is a saddle that was converged on DFT's forces, with a negative curvature along its mode. DFT relaxations from its two sides gave the structures before and after it. Those could stop at 0.05 eV/Å, so either may be a shelf and no true minimum.", "top_above_the_reactants_eV": {"rev-vdW-DF2": 1.35, "r²SCAN+rVV10": 1.41, "optB88-vdW": 1.38, "RPBE": 1.34, "range": "0.07 eV, 5% of their mean size (0.06 eV without RPBE)"}, "reaction_energy_eV": {"rev-vdW-DF2": 0.62, "r²SCAN+rVV10": 0.69, "optB88-vdW": 0.6, "RPBE": 0.56, "range": "0.13 eV, 21% of their mean size (0.09 eV without RPBE)", "signs": "agree"}, "rates": {"about": "By transition-state theory, at kT/h over the highest in free energy of the top and the two sides, with no tunnelling, diffusion or count of equivalent paths. Where two fragments meet, a constant is per site, and is to be multiplied by both coverages. The adsorbate's atoms vibrate harmonically on a rigid slab, with imaginary modes and those under 50 cm⁻¹ raised to that, which understates the entropy of what is loosely bound.", "°C": [200, 300, 400], "forward": {"rev-vdW-DF2_zero_point_change_to_the_top_eV": -0.18, "rev-vdW-DF2_prefactor_over_the_top_at_300_°C_per_s": "6.6e+12", "log10_rate_constant_per_s": {"rev-vdW-DF2": [0.2, 2.5, 4.1], "r²SCAN+rVV10": [-0.4, 2.0, 3.7], "optB88-vdW": [0.0, 2.3, 3.9], "RPBE": [0.4, 2.6, 4.2], "range": [0.8, 0.6, 0.5], "range_without_RPBE": [0.6, 0.5, 0.4]}}, "backward": {"rev-vdW-DF2_zero_point_change_to_the_top_eV": -0.06, "rev-vdW-DF2_prefactor_over_the_top_at_300_°C_per_s": "5.9e+11", "log10_rate_constant_per_s": {"rev-vdW-DF2": [4.6, 5.8, 6.7], "r²SCAN+rVV10": [4.7, 5.9, 6.8], "optB88-vdW": [4.0, 5.4, 6.4], "RPBE": [4.1, 5.4, 6.4], "range": [0.7, 0.5, 0.4], "range_without_RPBE": [0.7, 0.5, 0.4]}}}, "in_rev-vdW-DF2": {"apart": {"cyclo[CH2CH2CH2CHCH2CH2CHCH]*": "C to 1 Al", "cod*": "no bond to the slab", "H*": "H to 1 Al and 1 Cu"}, "along_the_path": {"before": {"eV_against_the_top_on_the_structures_mesh": -1.25, "parting_C11–H13_Å": 1.11, "bonded": "C to 1 Al"}, "top": {"eV_against_the_top_on_the_structures_mesh": 0.0, "parting_C11–H13_Å": 2.01, "bonded": "H to 1 Al and 1 Cu; C to 1 Al"}, "after": {"eV_against_the_top_on_the_structures_mesh": -0.02, "parting_C11–H13_Å": 2.45, "bonded": "H to 1 Al and 1 Cu; C to 1 Al"}}, "at_the_top": {"bonds_to_the_slab_Å": {"H13–Cu(s)": [1.68], "H13–Al(s)": [1.92], "C14–Al(s)": [2.11]}, "own_bonds_Å": {"C1–C3": 1.34, "C3–C5": 1.51, "C5–C8": 1.57, "C8–C11": 1.48, "C11–C14": 1.42, "C14–C16": 1.54, "C1–C19": 1.5, "C16–C19": 1.55}, "bader_charge_e": -0.82, "bader_charges_e": {"C1": -0.04, "C3": -0.04, "C5": 0.04, "C8": 0.05, "C11": -0.05, "C14": -0.47, "C16": 0.05, "C19": 0.05}, "work_function_eV": {"clean": 4.6, "with_it": 4.02}, "d_band_centre_of_the_bonded_atoms_when_clean_eV": -3.3, "largest_move_of_a_slab_atom_Å": 0.15, "wavenumbers_cm-1": "210i 33 49 59 107 111 156 193 251 263 312 351 474 485 523 543 577 608 716 795 804 849 854 887 910 933 962 966 978 997 1023 1092 1105 1122 1145 1186 1198 1231 1249 1259 1278 1283 1302 1312 1381 1409 1427 1429 1441 1445 1642 2913 2917 2934 2934 2956 2969 2975 2977 2977 3024 3033 3055", "structure_Å": "C1 0.00 0.00 4.59; H2 0.72 -0.82 4.72; C3 0.48 1.25 4.64; H4 1.55 1.38 4.80; C5 -0.31 2.53 4.46; H6 0.23 3.37 4.92; H7 -1.29 2.46 4.96; C8 -0.57 2.91 2.95; H9 0.40 2.90 2.41; H10 -0.98 3.93 2.91; C11 -1.50 1.90 2.40; H12 -2.56 2.00 2.68; H13 -2.00 2.89 0.73; C14 -1.05 0.61 2.00; H15 0.05 0.56 1.94; C16 -1.65 -0.58 2.76; H17 -2.73 -0.68 2.57; H18 -1.17 -1.51 2.40; C19 -1.42 -0.39 4.29; H20 -1.68 -1.33 4.80; H21 -2.12 0.38 4.65; Al(s) -1.24 3.98 -0.66; Cu(s) -3.25 2.45 -0.30; Al(s) -1.65 0.54 -0.03"}}, "run_times": ["a search for a fragment's poses with the learned potential PET-MAD (93 atoms): 701 s on 16 vCPUs (AMD EPYC).", "a search for a step's saddles with the learned potential PET-MAD (93 atoms): 1,121 s on 16 vCPUs (Intel Xeon).", "rev-vdW-DF2 search for a saddle and its ends in our DFT code, with the learned potential PET-MAD choosing the steps, 2 runs (93 atoms): 302 to 643 s each on 16 vCPUs (AMD EPYC).", "rev-vdW-DF2 relaxation of a slab in our DFT code (72 atoms): 53 s on 16 vCPUs (Intel Xeon).", "rev-vdW-DF2 single point on a slab in our DFT code, with a search for lower electronic states, 3 runs (72 to 93 atoms): 18 to 353 s each on 16 vCPUs (AMD EPYC, Intel Xeon).", "r²SCAN+rVV10 single point on a slab in our DFT code, with a search for lower electronic states, 2 runs (72 to 93 atoms): 132 to 322 s each on 16 vCPUs (AMD EPYC, Intel Xeon).", "optB88-vdW single point on a slab in our DFT code, with a search for lower electronic states, 2 runs (72 to 93 atoms): 32 to 51 s each on 16 vCPUs (AMD EPYC, Intel Xeon).", "RPBE single point on a slab in our DFT code, with a search for lower electronic states, 2 runs (72 to 93 atoms): 27 to 46 s each on 16 vCPUs (AMD EPYC).", "searches for saddles and their ends with a learned potential, and not DFT (93 atoms): 19 s on one shared H100.", "rev-vdW-DF2 force constants of an adsorbate by finite differences in our DFT code, 4 runs (93 atoms): 409 to 716 s each on 16 vCPUs (AMD EPYC)."]}